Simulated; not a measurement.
{"series": "Interstitial Zn at the dislocations of GaP", "what_changes": "the dislocation", "about": "These values are gathered from the members' own records, and the series may have further members that aren't given here. A pair of members is compared in the methods that have both. The methods disagree on it if two put it in opposite orders, each by more than any stated margin, and it's otherwise too close to tell if one is within that margin. Signs are counted likewise. A percentage is null where the mean size is within the margin. Agreement between methods doesn't show that they're right.", "quantities": [{"quantity": "the binding energy at the best place found, with the Fermi level at mid-gap unless a note says otherwise, in eV (positive for attraction)", "methods_and_checks": ["Plane-wave PAW DFT, on periodic arrays of dislocations 1 to 4 nm apart. r²SCAN relaxed the structures, and the other methods are single points. This kind of calculation missed its small check against measurements. In Si, r²SCAN binds neutral O 44% and neutral B 90% more strongly than measured, and neutral Au 53% more weakly, though measurements average over sites. A weaker check of sites, mostly against images of nitride alloys, passed with 9 of 10: in eight cases in GaN, AlN and diamond (four from one experiment) r²SCAN puts the solute on the observed side of the core, as its size alone would, and in GaN it picks the dislocation that gathers more Al, but not the one that gathers more Mg. Binding energies in other hosts, and the charge levels, are unchecked."], "members": [{"member": "90° Shockley partial (Ga core; double period)", "note": "Its charge is +2 at the core and +2 in the perfect crystal. Its record lists doubts."}, {"member": "90° Shockley partial (P core; double period)", "note": "Its charge is −2 at the core and +2 in the perfect crystal. In r²SCAN the clean cell would itself take up charge at that Fermi level, so the neutral line isn't the true reference there. Its record lists other doubts.", "r²SCAN": 3.09, "HSE06": 2.59, "dielectric-dependent r²SCAN hybrid": 3.02}, {"member": "30° Shockley partial (Ga core)", "note": "Its charge is 0 at the core and +2 in the perfect crystal.", "r²SCAN": 1.59, "HSE06": 1.46, "dielectric-dependent r²SCAN hybrid": 1.48}, {"member": "30° Shockley partial (P core)", "note": "Its charge is 0 at the core and +2 in the perfect crystal.", "r²SCAN": 2.75, "HSE06": 2.51, "dielectric-dependent r²SCAN hybrid": 2.75}, {"member": "perfect 60° dislocation (Ga core)", "note": "Its charge is 0 at the core and +2 in the perfect crystal.", "r²SCAN": 2.0, "HSE06": 1.74, "dielectric-dependent r²SCAN hybrid": 1.9}, {"member": "perfect 60° dislocation (P core)", "note": "Its charge is 0 at the core and +2 in the perfect crystal.", "r²SCAN": 2.56, "HSE06": 2.33, "dielectric-dependent r²SCAN hybrid": 2.55}, {"member": "Lomer edge dislocation (Ga core)", "note": "Its charge is 0 at the core and +2 in the perfect crystal. Its record lists other doubts.", "r²SCAN": 2.06, "HSE06": 1.88, "dielectric-dependent r²SCAN hybrid": 1.99}, {"member": "Lomer edge dislocation (P core)", "note": "Its charge is 0 at the core and +2 in the perfect crystal. Its record lists doubts.", "r²SCAN": 1.67, "HSE06": 1.5, "dielectric-dependent r²SCAN hybrid": 1.58}, {"member": "perfect screw dislocation (glide set)", "note": "Its charge is 0 at the core and +2 in the perfect crystal.", "r²SCAN": 2.83, "HSE06": 2.63, "dielectric-dependent r²SCAN hybrid": 2.87}]}]}